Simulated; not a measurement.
{"material": "amorphous CaZrO₃ on Ge", "family": "amorphous insulators on silicon, germanium and other cubic channels", "design": {"channel": "Ge", "host": "Ca", "guest": "Zr", "share": 0.5, "nitrogen": 0}, "what": "one cell of amorphous CaZrO₃", "formula": "Ca21Zr21O63", "method": "Quenched from the melt with the learned potential PET-MAD, which also gave the vibrations, and relaxed with its cell in r²SCAN (our DFT code). The gap with vibrations is from one snapshot, so its difference from the gap at rest is noisy. A gap is at Γ. It passes over one filled level for every 20 anions, and up to as many empty ones that are spread over fewer than ten atoms. The optical permittivity is from r²SCAN in VASP.", "check_against_measurements": {"summary": "This method failed its check, against internal photoemission from one group on 12 channels and photoemission from seven groups on silicon. Between channels, a change in the insulator's conduction edge over the channel's valence edge was 0.68 eV off (root mean square), where 0.5 was allowed and predicting no change gives 0.70. A change of insulator was 0.69 eV off for electrons, against 0.64, and 0.87 for holes, against 0.92. Without silica, both were about twice as far off as predicting no change. Against internal photoemission, the conduction edges of insulators other than silica lay 0.5 eV too low on silicon, on average, and 0.5 eV too high on germanium. Barriers for holes were 0.7 eV too high on average, and Al₂O₃'s and HfO₂'s on silicon 0.9 to 2.3 eV too high. Nine of the alloy channels weren't compared, SiGe among them. The channel's gap, which the barrier for electrons subtracts, is unchecked, as are the density, the permittivity and the bonds.", "properties": {}}, "caveats": ["By our own rule, a cell is partly crystallised if its cations' strongest Bragg peak is over half a perfect crystal's. Glassy ones have 0.15 to 0.4 of it, and some lie between.", "The hybrid's gaps of these glasses can miss those of real films by about 2 eV either way. Silica's is 9.9 eV against a measured 8.9 (Afanas'ev and Stesmans, 2000)."], "quench_ps": 13.8, "partly_crystallised": false, "density_g_cm3": 4.083, "optical_permittivity_zz": 3.7, "gap_ev": {"r2scan": 4.289, "hse06": 5.302, "dielectric_dependent_pbe0": 6.227, "dielectric_dependent_pbe0_with_vibrations": 5.941}, "cations": {"Ca": {"anions_around": 6.143, "median_bond_angstrom": 2.388}, "Zr": {"anions_around": 5.952, "median_bond_angstrom": 2.104}}, "largest_force_left_ev_angstrom": 0.044, "structure_from_learned_potential": {"lattice_angstrom": [[11.566, 0.0, 0.0], [0.0, 11.566, 0.0], [0.0, 0.0, 11.566]], "sites_fractional": [["Ca", 0.0417, 0.463, 0.4266], ["O", 0.7936, 0.1564, 0.2631], ["Ca", 0.6826, 0.7038, 0.2881], ["Zr", 0.3736, 0.9495, 0.555], ["Ca", 0.0038, 0.9663, 0.5555], ["Zr", 0.0927, 0.5029, 0.7176], ["O", 0.7957, 0.9075, 0.9089], ["Zr", 0.2055, 0.9706, 0.9934], ["Zr", 0.8491, 0.0021, 0.3063], ["O", 0.0122, 0.0311, 0.3586], ["Zr", 0.0517, 0.1585, 0.8228], ["O", 0.7393, 0.4342, 0.8645], ["O", 0.9573, 0.5, 0.091], ["O", 0.3015, 0.9935, 0.7154], ["O", 0.8748, 0.5865, 0.3424], ["O", 0.2543, 0.4697, 0.802], ["O", 0.1953, 0.8704, 0.5444], ["Ca", 0.104, 0.6628, 0.1542], ["O", 0.1041, 0.8605, 0.089], ["O", 0.9643, 0.5464, 0.8355], ["Zr", 0.0687, 0.1985, 0.3209], ["Ca", 0.8067, 0.6027, 0.528], ["O", 0.3675, 0.0113, 0.3965], ["Ca", 0.8358, 0.7775, 0.7587], ["Ca", 0.3192, 0.3345, 0.9289], ["O", 0.4442, 0.1849, 0.9649], ["Zr", 0.8324, 0.4699, 0.2291], ["O", 0.9784, 0.3576, 0.2598], ["O", 0.9776, 0.285, 0.952], ["O", 0.1743, 0.6681, 0.703], ["O", 0.5411, 0.8575, 0.4944], ["O", 0.0091, 0.2637, 0.4703], ["Zr", 0.5669, 0.2493, 0.6108], ["O", 0.7106, 0.3468, 0.1172], ["Ca", 0.5487, 0.4469, 0.4286], ["O", 0.2202, 0.2717, 0.3459], ["Zr", 0.3672, 0.4467, 0.6559], ["Zr", 0.6353, 0.2611, 0.2515], ["Ca", 0.6179, 0.2934, 0.939], ["O", 0.3691, 0.2746, 0.7375], ["O", 0.8611, 0.1421, 0.8108], ["O", 0.495, 0.7203, 0.9568], ["Ca", 0.8644, 0.3453, 0.7422], ["Ca", 0.5258, 0.8197, 0.7896], ["O", 0.5571, 0.4254, 0.6691], ["Ca", 0.8132, 0.2386, 0.4588], ["O", 0.7192, 0.6557, 0.8836], ["O", 0.5191, 0.9852, 0.8772], ["Ca", 0.1708, 0.2545, 0.5857], ["O", 0.9074, 0.7179, 0.0087], ["O", 0.2167, 0.3983, 0.0861], ["O", 0.7217, 0.8871, 0.3445], ["O", 0.1659, 0.5831, 0.3274], ["Zr", 0.5175, 0.0464, 0.0483], ["Zr", 0.7163, 0.9023, 0.5327], ["O", 0.0679, 0.3216, 0.7417], ["O", 0.0297, 0.0266, 0.9478], ["O", 0.5027, 0.4574, 0.9309], ["Zr", 0.5138, 0.6834, 0.5667], ["Zr", 0.7159, 0.0511, 0.8292], ["Zr", 0.1786, 0.8428, 0.7193], ["O", 0.6876, 0.9266, 0.7041], ["O", 0.2247, 0.1271, 0.8956], ["O", 0.2458, 0.8436, 0.8875], ["Zr", 0.4165, 0.7699, 0.0995], ["Ca", 0.6946, 0.78, 0.0262], ["O", 0.0138, 0.8645, 0.7395], ["O", 0.681, 0.1099, 0.9983], ["O", 0.1992, 0.457, 0.5743], ["O", 0.3545, 0.953, 0.0852], ["O", 0.0854, 0.0983, 0.6698], ["Ca", 0.5315, 0.9536, 0.3127], ["O", 0.7336, 0.2904, 0.6147], ["Ca", 0.292, 0.451, 0.2616], ["Ca", 0.3995, 0.1995, 0.3702], ["O", 0.4741, 0.0856, 0.6156], ["Ca", 0.2275, 0.6625, 0.4994], ["O", 0.9585, 0.5053, 0.6006], ["Ca", 0.3095, 0.639, 0.8782], ["O", 0.5992, 0.2178, 0.4284], ["O", 0.5966, 0.1789, 0.7766], ["O", 0.0533, 0.1801, 0.148], ["Zr", 0.4078, 0.1125, 0.792], ["O", 0.5283, 0.1251, 0.21], ["O", 0.735, 0.5892, 0.1301], ["Zr", 0.9481, 0.8839, 0.0094], ["O", 0.8429, 0.7957, 0.5566], ["O", 0.443, 0.5993, 0.7345], ["O", 0.5, 0.6728, 0.2132], ["O", 0.5685, 0.89, 0.1282], ["Zr", 0.5991, 0.5399, 0.8065], ["O", 0.8618, 0.9522, 0.1392], ["O", 0.3918, 0.7934, 0.641], ["Ca", 0.8675, 0.1508, 0.0579], ["O", 0.8162, 0.0365, 0.4902], ["O", 0.4008, 0.5654, 0.5066], ["Ca", 0.5545, 0.5092, 0.1126], ["O", 0.416, 0.3262, 0.5241], ["O", 0.6297, 0.6222, 0.4472], ["O", 0.6494, 0.6759, 0.6765], ["Zr", 0.8479, 0.5542, 0.9567], ["O", 0.7287, 0.3899, 0.347], ["O", 0.4908, 0.3752, 0.253], ["Zr", 0.0557, 0.3479, 0.0893], ["O", 0.2825, 0.6657, 0.0777]]}, "structure_after_r2scan": {"lattice_angstrom": [[11.305, -0.063, -0.036], [-0.063, 11.343, 0.166], [-0.036, 0.166, 11.944]], "sites_fractional": [["Ca", 0.0791, 0.451, 0.4203], ["O", 0.8014, 0.1528, 0.2348], ["Ca", 0.6304, 0.7355, 0.312], ["Zr", 0.3914, 0.9487, 0.5504], ["Ca", 0.0557, 0.0045, 0.4844], ["Zr", 0.0882, 0.52, 0.7024], ["O", 0.7706, 0.9003, 0.9091], ["Zr", 0.195, 0.9367, 0.976], ["Zr", 0.8593, 0.9954, 0.2755], ["O", 0.0347, 0.0289, 0.2967], ["Zr", 0.0313, 0.0967, 0.8102], ["O", 0.7318, 0.4184, 0.8536], ["O", 0.9539, 0.5421, 0.1068], ["O", 0.3236, 0.9665, 0.7163], ["O", 0.9288, 0.5925, 0.3495], ["O", 0.2347, 0.4712, 0.7945], ["O", 0.2076, 0.8826, 0.5359], ["Ca", 0.0835, 0.6819, 0.2033], ["O", 0.0894, 0.8359, 0.0743], ["O", 0.9429, 0.5402, 0.8007], ["Zr", 0.0845, 0.2091, 0.2858], ["Ca", 0.8437, 0.6022, 0.5178], ["O", 0.375, 0.0285, 0.4016], ["Ca", 0.8343, 0.7798, 0.7646], ["Ca", 0.2468, 0.2942, 0.9015], ["O", 0.421, 0.1723, 0.9556], ["Zr", 0.8366, 0.5018, 0.2422], ["O", 0.9861, 0.3656, 0.2619], ["O", 0.9408, 0.3618, 0.9685], ["O", 0.126, 0.6896, 0.6646], ["O", 0.56, 0.8647, 0.5034], ["O", 0.0494, 0.2183, 0.4548], ["Zr", 0.5736, 0.2493, 0.6106], ["O", 0.7196, 0.3746, 0.1176], ["Ca", 0.5499, 0.4715, 0.4165], ["O", 0.2299, 0.3034, 0.299], ["Zr", 0.3721, 0.4474, 0.6628], ["Zr", 0.6457, 0.2731, 0.2453], ["Ca", 0.5948, 0.2911, 0.9417], ["O", 0.3419, 0.2645, 0.7282], ["O", 0.8535, 0.1421, 0.8305], ["O", 0.4774, 0.7126, 0.9917], ["Ca", 0.8663, 0.337, 0.7418], ["Ca", 0.4394, 0.805, 0.816], ["O", 0.5528, 0.4129, 0.6946], ["Ca", 0.8321, 0.2373, 0.4485], ["O", 0.6885, 0.6029, 0.9582], ["O", 0.5197, 0.9747, 0.8784], ["Ca", 0.1688, 0.2431, 0.6102], ["O", 0.8936, 0.7086, 0.9494], ["O", 0.2158, 0.428, 0.0458], ["O", 0.7282, 0.8991, 0.3492], ["O", 0.1906, 0.5942, 0.3412], ["Zr", 0.5072, 0.0442, 0.0511], ["Zr", 0.749, 0.9136, 0.5276], ["O", 0.0655, 0.2667, 0.7653], ["O", 0.0155, 0.0377, 0.977], ["O", 0.484, 0.4578, 0.9441], ["Zr", 0.5364, 0.6877, 0.5934], ["Zr", 0.699, 0.0435, 0.8314], ["Zr", 0.1668, 0.8637, 0.7089], ["O", 0.7232, 0.9593, 0.6863], ["O", 0.2139, 0.086, 0.8724], ["O", 0.2473, 0.8127, 0.8677], ["Zr", 0.4021, 0.7659, 0.1262], ["Ca", 0.6881, 0.7764, 0.0446], ["O", 0.0241, 0.8922, 0.8177], ["O", 0.6701, 0.1111, 0.9992], ["O", 0.2073, 0.4516, 0.5779], ["O", 0.3402, 0.941, 0.0706], ["O", 0.094, 0.0417, 0.662], ["Ca", 0.5549, 0.0051, 0.3274], ["O", 0.7443, 0.2744, 0.6029], ["Ca", 0.3114, 0.4961, 0.2288], ["Ca", 0.4005, 0.2258, 0.3617], ["O", 0.4784, 0.0894, 0.6179], ["Ca", 0.2487, 0.6758, 0.5036], ["O", 0.9681, 0.4617, 0.5866], ["Ca", 0.3098, 0.5791, 0.9366], ["O", 0.6127, 0.1914, 0.4048], ["O", 0.5846, 0.183, 0.78], ["O", 0.0616, 0.2143, 0.1169], ["Zr", 0.4077, 0.1063, 0.7897], ["O", 0.5244, 0.144, 0.189], ["O", 0.7223, 0.6256, 0.1923], ["Zr", 0.9354, 0.872, 0.9931], ["O", 0.8586, 0.7911, 0.5703], ["O", 0.4358, 0.5986, 0.7518], ["O", 0.4687, 0.6466, 0.2387], ["O", 0.5514, 0.8884, 0.158], ["Zr", 0.593, 0.5347, 0.8266], ["O", 0.8463, 0.8968, 0.1374], ["O", 0.3898, 0.7808, 0.624], ["Ca", 0.8691, 0.1792, 0.0349], ["O", 0.8598, 0.0354, 0.4602], ["O", 0.4212, 0.5692, 0.529], ["Ca", 0.5725, 0.5226, 0.107], ["O", 0.4403, 0.3324, 0.52], ["O", 0.6516, 0.632, 0.474], ["O", 0.6529, 0.6839, 0.7248], ["Zr", 0.8541, 0.529, 0.9467], ["O", 0.7391, 0.3956, 0.3496], ["O", 0.5016, 0.3829, 0.2536], ["Zr", 0.0539, 0.3886, 0.0919], ["O", 0.2623, 0.6623, 0.1106]]}, "run_times": ["r²SCAN and HSE06 on the channel's crystal in our DFT code (8 atoms): 44 s on 16 vCPUs (Intel Xeon).", "melt, quench and vibrations of the glass with PET-MAD, 6 runs (105 atoms): 1,659 to 1,747 s each on 4 vCPUs (AMD EPYC).", "r²SCAN relaxation of the glass in our DFT code, 6 runs (105 atoms): 138 to 1,186 s each on 16 vCPUs (AMD EPYC, Intel Xeon).", "levels of the glass in our DFT code, once with HSE06 and twice with dielectric-dependent PBE0, 6 runs (105 atoms): 215 to 471 s each on 16 vCPUs (AMD EPYC, Intel Xeon).", "melt and quench of the insulator on the channel with PET-MAD, 10 runs (229 atoms): 800 to 1,301 s each on 16 vCPUs (AMD EPYC, Intel Xeon).", "r²SCAN relaxation of the stack in our DFT code, 10 runs (229 atoms): 224 to 701 s each on 16 vCPUs (AMD EPYC, Intel Xeon)."]}